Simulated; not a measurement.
{"formula": "La2BiAs3", "space_group": "Imm2", "property": "relaxed structure and formation energy", "method": {"name": "r²SCAN+rVV10", "program": "dft"}, "notes": ["A learned potential took the relaxation's first steps, and DFT finished it. No distortion of lower symmetry was looked for, except any that an order of spins or orbitals brings, so the crystal may be unstable against one.", "The hull is built from a list of measured and predicted phases of these elements, in the same method. Most of those were relaxed by a learned potential and then loosely by DFT, which in a few left the potential's cell as it was.", "Without spin–orbit coupling, which lowers free atoms of Tl, Pb, Bi and Po, the cohesive energy is too high.", "A label such as As1 counts that element's sites, in the structure's order.", "The formation energy is relative to double hcp La, rhombohedral Bi and grey As.", "Our list of phases has no other structure of this formula, so none was compared.", "Without spin–orbit coupling, the gap in r²SCAN+rVV10 of a compound of Pb, Bi or Po can be far wider than the real one, as it is in PbTe and Bi₂Te₃.", "With spin–orbit coupling a gap in r²SCAN+rVV10 is usually too narrow, so it needn't be nearer the real one than the gap without."], "caution": "Some of these results are doubtful; see the notes after them.", "structure": {"cell": {"a": 4.305, "b": 18.428, "c": 4.384}, "sites": [["La", "4d", 0, 0.3345, 0], ["Bi", "2a", 0, 0, 0.0715], ["As", "2b", 0, 0.5, -0.008], ["As", "4d", 0, 0.167, 0.0064]], "relaxed_in": "r²SCAN+rVV10", "before_relaxation": {"source": "a calculated one from the Alexandria database", "space_group": "Imm2", "cell": {"a": 4.33, "b": 18.527, "c": 4.401}, "sites": [["La", "4d", 0, 0.3343, 0], ["Bi", "2a", 0, 0, 0.0759], ["As", "2b", 0, 0.5, 0.0018], ["As", "4d", 0, 0.1675, 0.0071]]}}, "values": {"formation_energy_eV_per_atom": -1.197, "energy_above_hull_meV_per_atom": 41, "cohesive_energy_eV_per_atom": 4.56, "band_gap_eV": 0.25, "gap_is_direct": false, "least_direct_gap_eV": 0.3, "density_g_per_cm3": 6.79, "volume_Å3_per_atom": 28.98, "magnetic_order": "none", "formation_energy_with_spin_orbit_eV_per_atom": -1.169, "band_gap_with_spin_orbit_eV": 0.0, "states_at_fermi_level_with_spin_orbit_per_eV_per_atom": 0.005, "dimensions_of_bonding": 3, "is_polar": true, "nearest_neighbours_Å": {"Bi–As": 2.83, "La–As": 3.05}, "neighbours": {"La": "6 As (3 at 3.05 and 3 at 3.09 Å) [LaAs₆ octahedron]", "Bi": "6 As (2 at 2.83, 2 at 3.09 and 2 at 3.33 Å) [BiAs₆ octahedron, uneven bonds, angles 81 to 99°]", "As1": "4 Bi (2 at 2.83 and 2 at 3.33 Å) and 2 La at 3.05 Å", "As2": "5 La (2 at 3.05 and 3 at 3.09 Å) and 1 Bi at 3.09 Å"}, "lowest_mixture_of_other_formulas": [{"formula": "LaAs", "space_group": "Fm-3m", "share_of_atoms": 0.667, "formation_energy_eV_per_atom": -1.834, "structure_is_from": "the Materials Project"}, {"formula": "BiAs", "space_group": "R3m", "share_of_atoms": 0.333, "formation_energy_eV_per_atom": -0.046, "structure_is_by_analogy": true}], "energy_above_that_mixture_meV_per_atom": 41}, "notes_on_the_results": {"notes": ["The values with spin–orbit coupling rest on a further run, with no atom moved. All the others leave it out. In our tests on four compounds of Pb, formation energies lay 0.12 eV per atom below measured enthalpies on average without the coupling, and 0.03 below with it. The states at the Fermi level that it has with the coupling are averaged over about 0.1 eV, and the mesh of k-points doesn't resolve so few.", "With a gap as narrow as this crystal's, r²SCAN+rVV10 can put the wrong valley lowest, as it does in Ge.", "Through its 6 As, La shares edges with 8 La and 4 Bi, and corners with 5 La (La–As–La 179°) and 1 Bi. Through its 6 As, Bi shares edges with 8 La and 4 Bi, and corners with 2 La and 4 Bi (Bi–As–Bi 171°).", "No moments survive from a start with parallel spins.", "The band gap is indirect, from Γ to the zone-boundary point k = (0, 1, 0). The least direct gap lies at Γ. Here k is in the reciprocal axes of the conventional cell.", "With spin–orbit coupling it has no gap, as the valence and conduction bands overlap by at least 0.14 eV."], "on_the_method": {"known_error": "On compounds with a large volume per atom in our tests, it missed measured formation enthalpies by 0.06 eV per atom and volumes by 1.7% on average. Its competing phases and elements may have used any of our builds. Put on one zero, their energies agreed within 0.13 meV per atom in nine of ten, but about one magnetic run in fifty ended in another state."}}, "run_times": {"relaxation_and_ground_state": ["The learned potential PET-MAD, first guess at the structure, which DFT may not use (6 atoms): 10 s on 4 vCPUs (Intel Xeon).", "r²SCAN+rVV10 single point, 6 runs (6 atoms): from 7 s (64 k-points, light settings) to 23 s (288 k-points) on 4 vCPUs (AMD EPYC), summing to 79 s.", "r²SCAN+rVV10 relaxation (6 atoms, 100 k-points, 7 steps): 23 s on 4 vCPUs (AMD EPYC).", "r²SCAN+rVV10 single point with band energies (6 atoms, 147 k-points, bands at 157 k-points): 12 s on 16 vCPUs (AMD EPYC).", "r²SCAN+rVV10 single point with band energies, 2 runs (6 atoms, 147 k-points): 16 s (bands at 37 k-points) and 18 s (bands at 35 k-points) on 4 vCPUs (AMD EPYC).", "r²SCAN+rVV10+SOC single point with band energies (6 atoms, 64 k-points, bands at 9 k-points): 10 s on 16 vCPUs (AMD EPYC).", "r²SCAN+rVV10+SOC single point with density of states (6 atoms, 147 k-points, 1,176-point k-mesh for the density of states): 80 s on 16 vCPUs (AMD EPYC).", "Together these used 37 vCPU-minutes."]}}